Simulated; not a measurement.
{"formula": "HgCl2", "space_group": "Pnma", "property": "spin–orbit splittings at the band edges", "method": {"name": "r²SCAN with spin–orbit coupling", "program": "dft", "known_error": "In our tests on 11 semiconductors with no atom heavier than tellurium, r²SCAN's split-off energies were typically 5% under the measured ones (in Carrier and Wei, arXiv:cond-mat/0403409), while its gaps are usually too narrow, and its spin splittings have had only one test against measurement (Sakano et al., arXiv:1205.3005)."}, "notes": ["The bands, and so the gap, were made self-consistent with spin–orbit coupling, with no atom moved.", "The crystal has an inversion, which with time reversal keeps every level twofold, so no band's spins are split.", "The remaining notes are on the crystal's structure and ground state.", "In a crystal of molecules, the gap in r²SCAN+rVV10 was typically 35 to 45% narrower than by G₀W₀ in our tests."], "caution": "Some of these results are doubtful; see the notes after them.", "values": {"r²SCAN_gap_without_the_coupling_eV": 3.2, "r²SCAN_gap_with_the_coupling_eV": 3.19, "valence_top_at": "Γ", "conduction_bottom_at": "Γ", "valence_spin_splitting_meV": 0, "valence_spin_splitting_coefficient_α_eV_Å": 0, "conduction_spin_splitting_meV": 0, "conduction_spin_splitting_coefficient_α_eV_Å": 0}, "measured": ["Measured: band gap 4.4 eV.", "Measured: optical gap 4.45 eV (300 K, optical absorption edge)."], "structure": {"cell": {"a": 12.642, "b": 5.863, "c": 4.27}, "sites": [["Hg", "4c", 0.1249, 0.25, 0.0463], ["Cl", "4c", 0.2675, 0.25, 0.3831], ["Cl", "4c", 0.4833, 0.25, 0.7941]], "relaxed_in": "r²SCAN+rVV10", "starting_structure": "a measured one from the Crystallography Open Database"}, "ground_state": {"method": "r²SCAN+rVV10", "program": "dft", "energy_above_hull_meV_per_atom": 0, "magnetic_order": "none"}, "notes_on_the_results": {"notes": ["Without the coupling, the valence edge at Γ has three levels within 193 meV. With it, the second pair of levels there lies 152 meV lower than the first, and the third 236 meV lower. The closest fit to one threefold level has a split-off energy of 103 meV. That doesn't count as a value, since without the coupling another level lies only 116 meV beyond them, and may be among those pairs.", "Without the coupling, the conduction edge isn't a threefold level that lies clear of the other bands, so it gets no split-off energy."]}, "run_times": {"this_property": ["r²SCAN single point, 2 runs (12 atoms): 7 s (32 k-points) and 13 s (150 k-points) on 4 vCPUs (AMD EPYC).", "r²SCAN single point with band energies (12 atoms, 32 k-points, bands at 72 k-points): 6 s on 16 vCPUs (AMD EPYC).", "r²SCAN single point with band energies (12 atoms, 32 k-points, bands at 4 k-points): 7 s on 4 vCPUs (AMD EPYC).", "r²SCAN+SOC single point with band energies (12 atoms, 32 k-points, with a search for the band edges over many further k-points): 11 s on 16 vCPUs (AMD EPYC).", "Together these used 6.3 vCPU-minutes."]}}